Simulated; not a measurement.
{"formula": "Fe2Pd8Sb", "space_group": "C2/m", "property": "orbital make-up of the electronic states", "method": {"name": "r²SCAN, with Löwdin's projections of the states", "program": "our DFT code", "known_error": "In our tests on 61 crystals, our DFT code and VASP agreed within 0.05 eV on a centre and 1 point on a share nine times in ten, but another choice of orbitals often changes a share by 10 to 60% of itself, and typically moves a centre by 0.1 eV, or by 0.3 for an early metal's d and 0.7 for a metal's p."}, "notes": ["Our DFT code projects the states on free atoms' orbitals, made orthogonal by Löwdin's method, and our own script averages over energy, so counts and shares are approximate.", "A shell's centre is the mean energy of the middle 80% of its filled states, over all its element's atoms, and its marks are the means around their 10% and 90% points. Its count includes its share of the bonds, so a formally empty shell has one too.", "Energies are from the Fermi level, and states are counted down to −12 eV, or −17 for Sb 5s and Sb 5p. A shell may have gaps between its marks, so its centre is a mean and needn't be a level. Weight in a distant band can pull a mark far out, and the centre too.", "Densities of states are of both spins, and are converged to about 5%, except beside narrow peaks and in dips. Those at the Fermi level are averaged over about 0.1 eV, so beside a steep edge they take in its tail.", "The rest of the states lies in shells that aren't named, such as most elements' outer s, or in no orbital, as between the atoms. Most metals' empty p shells aren't projected on, so their neighbours' counts and shares take in part of that weight.", "These states are calculated without spin–orbit coupling, which would split Sb 5p.", "The remaining notes are on the crystal's structure and ground state.", "r²SCAN puts the magnetic metals Cr, Fe and Co too low in energy beside many of their compounds, so one that has been made can seem unstable, most of all where that element is among its competing phases.", "r²SCAN can give a metal moments that are too large, or that the real one lacks, and can choose the wrong order."], "values": {"filled_shells": {"Fe 3d": {"electrons_per_atom": 6.4, "centre_eV": -4.0, "lower_mark_eV": -5.5, "upper_mark_eV": -1.2}, "Pd 4d": {"electrons_per_atom": 9.4, "centre_eV": -3.01, "lower_mark_eV": -5.1, "upper_mark_eV": -1.2}, "Sb 5s": {"electrons_per_atom": 1.6, "centre_eV": -10.22, "lower_mark_eV": -11.4, "upper_mark_eV": -2.5}, "Sb 5p": {"electrons_per_atom": 3.2, "centre_eV": -4.64, "lower_mark_eV": -6.4, "upper_mark_eV": -1.0}}, "states_at_the_fermi_level_per_eV_per_atom": 0.51, "mean_states_per_eV_per_atom_in_ranges_from_the_fermi_level": {"−1.5 to 0 eV": 0.95, "−0.3 to 0 eV": 0.5, "0 to 0.3 eV": 0.6, "0 to 1.5 eV": 0.71}, "shares_at_the_fermi_level_percent": {"Pd 4d": 43, "Fe 3d": 29, "Sb 5p": 7, "Sb 5s": 2, "the rest": 20}, "states_at_the_fermi_level_per_eV_per_atom_of_its_element": {"Fe 3d": 0.81, "Pd 4d": 0.3, "Sb 5s": 0.086, "Sb 5p": 0.41}}, "structure": {"cell": {"a": 13.874, "b": 4.041, "c": 6.157, "beta": 106.01}, "sites": [["Fe", "4i", 0.2795, 0, 0.3483], ["Pd", "4i", 0.1002, 0, 0.4665], ["Pd", "4i", 0.1803, 0, 0.9244], ["Pd", "4i", 0.3446, 0, 0.7786], ["Pd", "4i", 0.4563, 0, 0.2644], ["Sb", "2a", 0, 0, 0]], "relaxed_in": "r²SCAN", "starting_structure": "a calculated one from the Alexandria database"}, "ground_state": {"method": "r²SCAN", "program": "our DFT code", "energy_above_hull_meV_per_atom": 24, "magnetic_order": "ferromagnetic"}, "notes_on_the_results": {"notes": ["Within 1.5 eV of the Fermi level the density of states, per eV and atom and averaged over about 0.1 eV, is highest (1.62) at −1.25 eV. Within 1.5 eV of the Fermi level it is lowest (0.48) at the upper end of that range."]}, "run_times": {"this_property": ["Our DFT code, r²SCAN single point with density of states (11 atoms, 486 k-points, 3,179-point k-mesh for the density of states, spin-polarised): 3.0 min on 16 vCPUs (AMD EPYC)."]}}